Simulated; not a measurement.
{"title": "A matched pair for the selective deposition of Ru: RuCpEt(CO)₂, with aniline as the inhibitor, on TiN(100) and on Si₃N₄", "precursor": "RuCpEt(CO)₂ [dicarbonyl(cyclopentadienyl)(ethyl)ruthenium]", "inhibitor": "aniline", "co-reactant": "H₂ [hydrogen]", "series": ["Selective deposition: each precursor, after aniline, on two surfaces. The first is bare TiN(100), and the second is amorphous Si₃N₄ with 4.3 NH₂ and 4.3 NH per nm²", "Selective deposition: RuCpEt(CO)₂ [dicarbonyl(cyclopentadienyl)(ethyl)ruthenium], after each inhibitor, on two surfaces. The first is bare TiN(100), and the second is amorphous Si₃N₄ with 4.3 NH₂ and 4.3 NH per nm²"], "method": "Plane-wave PAW DFT, on periodic slabs. Learned potentials quenched any glass and proposed the poses and paths, and r²SCAN+rVV10 refined the lowest, so it gives the structures, bond lengths and charges. The other functionals' energies are single points on those structures, with hybrids only where the slab has a gap. A lower pose or path may exist, and only a few sorts of first reaction were searched. On a layer those were up to three sorts at what is left of the surface, and one attack on the inhibitor.", "known_errors": "Such calculations failed our test of whether they predict a measured selectivity. A kinetic rule, which we fixed beforehand, turned their energies into a call of growth on one surface, on the other, or with no selectivity. It was right for 22 of 50 published cases (44%), where always saying “no selectivity” is right for 25. Of the 25 selective cases it got 6 and had 3 backwards, and it called 9 of the other 25 selective. Where all the functionals agreed it was right for 19 of 38. On 24 further cases it got 11, as does that same guess. This tests the slabs, the energies and that rule together, and says nothing of any one energy's accuracy. The simpler comparisons of rates that are given here weren't tested themselves, and neither they nor the methods' agreement should be read as a forecast of whether or where a film grows. Each surface is one small, ideal patch, which is taken to stay as it is. A rate is that of the most reactive site that was found, however scarce, so a face with few such sites can seem as reactive as one with many. Steps, grain boundaries, dirt, later reactions, the precursor's decomposition in the gas and the growth of nuclei are left out, so a ratio of first steps' rates isn't a film's selectivity. This method's transition states missed our check against measurements: r²SCAN+rVV10 put 18 of 19, mostly of small molecules on silicon and metals, lower against the gas than experiments do, and was off by 0.38 eV on average (76% of their mean size, or 3.7 decades in a rate at 250 °C), and rev-vdW-DF2 by 0.30 eV (59%). A second check judged r²SCAN+rVV10's mean errors by pass marks that we fixed beforehand. Its measurements are mostly of small molecules, and its desorptions mostly of weakly bound ones, near 200 K. The 55 free-energy barriers to desorption from metals were 22% off, mostly too high, which passes, but is no better than guessing one value for all (rev-vdW-DF2 was 30% off, mostly too low, and misses). Without Au and Ag r²SCAN+rVV10's error is 32%, which would miss. The 31 on bare oxides and graphite were 18% off, which passes (rev-vdW-DF2 was 29% off, and misses). The 20 prefactors of desorption were 1.5 decades off, mostly too high, which only just passes, but is no better than guessing one value for all. The 16 free-energy barriers to a first reaction on metals were 26% off, mostly too low, which misses (rev-vdW-DF2 was 26% off, mostly too low, and misses). The 14 free-energy barriers to a layer's decomposition on metals were 51% off, mostly too high, which misses, and is no better than guessing one value for all (rev-vdW-DF2 was 50% off, and misses). The worst was four times too high, in a perfect layer that left its fragments no free site, and 3 more layers gave no value. The 10 chances that a precursor reacts at a collision were 4.2 decades off, too high in 8, which misses, and is no better than guessing one value for all (rev-vdW-DF2 was 4.0 decades off, too high in 8, and misses). About half of those references are our estimates from the dose that saturates a face, whereas the calculation is for its best site. The 12 chances that H₂ or CH₄ reacts at a collision with a metal were 1.6 decades off, too high in 12, which passes (rev-vdW-DF2 was 1.0 decades off, too high in 10, and passes). The 43 full layers' densities were 27% off, which misses. On metals the outcome was right for 42 of 43 molecules that react on heating, and 18 of 27 that leave whole, which misses. Another 5 of its slowest cases hadn't ended. No rate was checked for a precursor of Mo, Ru or Hf, on a native oxide, or for any precursor on a layer. The Si₃N₄ slab isn't in its lowest form. The values here count from the slab as it was prepared, unless they say otherwise.", "definitions": "Energies are electronic ones, in eV, with no zero-point term. A binding energy, a top and a reaction energy count from the surface and the molecule apart, and are negative where they lie lower. A reaction's top is its highest saddle, or what stands in for one, and its products may lie higher still. Its barrier is that top above the whole molecule's bound state, as it's given. No barrier was searched between that state and the gas or a path's start, so the desorption barrier is taken as the binding's size. A reaction's values are those of the site where its path was followed, and its product may lie lower at another. A table of the fastest reaction's rates takes each method's own fastest at each temperature. But on a layer each reaction's way in from the gas was followed too, and gives the top where it's the harder step. A layer's loss counts from the intact layer, with any co-reactant apart. It's that of one of the better-held molecules, so a weaker one may go sooner, and the last ones later. A method that has no value for it is given r²SCAN+rVV10's in the fates. Those and the uptakes are a freshly dosed layer's, before any co-reactant. A star marks what is bound to the surface, and ·H a molecule or ligand that has taken up a hydrogen.", "rates": {"about": "Rates are by transition-state theory, from each named method's energies on r²SCAN+rVV10's structures, with a value for each temperature. The spread is the range of the methods' logarithms. rev-vdW-DF2 and optB88-vdW are close kin, so their agreement shows little. Gases are ideal, with their translation, rigid rotation, symmetry number and spin. Calculated vibrations are r²SCAN+rVV10's harmonic ones, of the whole molecule and of the surface's light atoms that it engages. A small imaginary one counts as real, and any under 50 cm⁻¹ is raised to that. Estimated vibrations come from a rule of ours, which turns a gas's rigid motions into soft vibrations and is fitted to calculated ones, so their prefactors are only typical ones. On 919 calculated states, most of them outside that fit, it misses the free energy's thermal part by 12% on average (about 13-fold in a rate at 280 °C), and by far more with bulky ligands, so it's shifted to match a like calculated state where there is one. For a bulky precursor that is bonded or reacting on an insulator's layer, that shift instead comes from fits of ours to how tightly its structure is held, made on about 4,000 calculated states. With each face left out in turn, they miss those states' thermal part by 5% on average (about threefold in a rate at 250 °C). They're less sure in the most crowded states, and at a top that is no saddle. On a conductor's layer the same fits are used, and are less sure, since they were made on insulators. They're corrected there by half of their mean miss on the clean face, for that precursor or else for others. Every site is taken to cover 0.2 nm², to match the calculated one, to ignore its neighbours and to trap each molecule that strikes it while it's empty. Desorption follows from that by detailed balance. “At once” marks a constant over kT/h, about 10¹³ s⁻¹, where this theory fails and no spread is given. A reaction's rate is how fast an unreacted site is converted for good, if that were its only reaction. A product can fall back until its by-product leaves, or until a further step uses it up, which is assumed to take a second. Only the time that a site spends unreacted is counted, so a rate can exceed that step's. A layer's group that leaves as a molecule counts as lost only once it's in the gas. An H atom that splits off an arriving molecule on a metal is assumed not to return. The rate includes the wait for a molecule, so it can't exceed the collisions, and methods that all reach that limit may still differ on the barrier. Tunnelling, other conformers and a weakly bound molecule's free gliding are left out, so the spread isn't the whole error. These are single steps on an ideal face, and not rates of growth.", "celsius": [150, 250, 350], "pressures_Pa": {"inhibitor": 100, "co-reactant": 100}}, "surfaces": {"TiN(100)": {"is": "bare TiN(100)", "work_function_eV": {"r²SCAN+rVV10": 2.79}}, "Si₃N₄": {"is": "amorphous Si₃N₄ with 4.3 NH₂ and 4.3 NH per nm²", "note": "This is one patch of 1.2 nm² of one glass, whose sites differ from each other and from other patches'. Its top has tetrahedra that share an edge, which may be unusually reactive.", "slab's_band_edges_from_the_vacuum_eV": {"r²SCAN+rVV10": {"highest_filled": -4.53, "lowest_empty": -0.76}, "HSE06-D3(BJ)": {"highest_filled": -5.15, "lowest_empty": -0.75}}}}, "precursor_on_the_clean_surfaces": {"TiN(100)": {"whole_molecule": {"held_by": "4 bonds between its C and the face's Ti and 2 bonds between its O and the face's Ti", "shortest_distances_Å": {"its C to the face's Ti": 2.24, "its O to the face's Ti": 2.13}, "its_most_stretched_bond": "C–O, by 7%", "bader_charge_of_the_bound_molecule_e": -1.21, "binding_energy_eV": {"r²SCAN+rVV10": -1.76, "rev-vdW-DF2": -1.28, "optB88-vdW": -1.52, "spread": "0.48 eV (27%)"}, "vibrations": "calculated", "desorption": {"log10_prefactor_per_second_at_250_C": 19.5, "log10_rate_constant_per_second": {"r²SCAN+rVV10": [-1.1, 2.9, 5.5], "rev-vdW-DF2": [4.6, 7.5, 9.4], "optB88-vdW": [7.4]}}}, "fastest_reaction_by_r²SCAN+rVV10_at_250_C": {"equation": "RuCpEt(CO)₂ → Ru(C₅H₅)(CO)₂* + Et*", "doubts": ["Some of these results are doubtful; see the notes after them."], "sort": "scission of its Ru–Et bond", "lengths_at_its_top_Å": {"Ru–C, parting": 2.69}, "bader_charge_of_the_gas's_atoms_at_its_end_e": -1.23, "vibrations": "calculated", "log10_prefactor_per_second_at_250_C": 15.3, "notes_on_the_results": {"doubts": ["Its reaction energy is that of a lower form of the product, to which no way was calculated."]}}, "other_reactions": [{"equation": "RuCpEt(CO)₂ → RuC₉H₁₀O₂*, with new covalent bonds", "doubts": ["Some of these results are doubtful; see the notes after them."], "notes_on_the_results": {"doubts": ["At 250 °C its product mostly falls back.", "Its saddle is very loose, or another motion's."]}}, {"equation": "RuCpEt(CO)₂ → Ru(C₅H₅)Et(CO)* + CO*", "doubts": ["Some of these results are doubtful; see the notes after them."], "notes_on_the_results": {"doubts": ["At 250 °C its product mostly falls back.", "Its reaction energy is that of a lower form of the product, to which no way was calculated."]}}, {"equation": "RuCpEt(CO)₂ → C₉H₉O₂Ru* + H*, by C–H scission, with the H going to the face's N", "notes_on_the_results": {"doubts": ["At 250 °C its product mostly falls back."]}}]}, "Si₃N₄": {"doubts": ["Some of these results are doubtful; see the notes after them."], "whole_molecule": {"held_by": "no bond or hydrogen bond, going by distances", "shortest_distances_Å": {"its C to the face's H": 2.48}, "bader_charge_of_the_bound_molecule_e": -0.03, "binding_energy_eV": {"r²SCAN+rVV10": -0.81, "rev-vdW-DF2": -0.7, "optB88-vdW": -0.93, "HSE06-D3(BJ)": -0.91, "ωB97M-V": -0.87, "spread": "0.23 eV (28%)"}, "vibrations": "calculated", "desorption": {"log10_prefactor_per_second_at_250_C": 17.7, "log10_rate_constant_per_second": {"r²SCAN+rVV10": [9.3, 10.9, 12.0], "rev-vdW-DF2": [10.6, 12.0, 12.9], "optB88-vdW": [7.9, 9.8, 11.0], "HSE06-D3(BJ)": [8.2, 11.2], "ωB97M-V": [8.6, 10.4, 11.5]}}}, "fastest_reaction_by_r²SCAN+rVV10_at_250_C": {"equation": "RuCpEt(CO)₂ → RuC₉H₁₀O₂*, with new covalent bonds", "doubts": ["Some of these results are doubtful; see the notes after them."], "sort": "a reaction in which the face's Si–N bond parts", "lengths_at_its_top_Å": {"Si–N, parting": 1.85, "O–Si, forming": 2.31, "C–N, forming": 1.51}, "bader_charge_of_the_gas's_atoms_at_its_end_e": -0.51, "vibrations": "calculated", "log10_prefactor_per_second_at_250_C": 11.1, "notes_on_the_results": {"doubts": ["By r²SCAN+rVV10 at 250 °C its product mostly falls back, so its rate rests on the assumed further step, and would be higher if that is quicker."]}}, "other_reactions": [{"equation": "N–H* + RuCpEt(CO)₂ → N–RuEt(CO)₂* + CpH", "r²SCAN+rVV10": {"reaction_energy_with_the_by_product_in_the_gas_eV": 1.13}}, {"equation": "N–H* + RuCpEt(CO)₂ → N–Ru(C₅H₅)(CO)₂* + C₂H₆", "r²SCAN+rVV10": {"reaction_energy_with_the_by_product_in_the_gas_eV": 0.97, "the_same_with_the_product_settled_to_a_lower_form_which_the_rates_do_not_use_eV": 0.62}}, {"equation": "RuCpEt(CO)₂ → Ru(C₅H₅)Et(CO)* + CO", "doubts": ["Its top is the highest structure on the lowest way through all that DFT's search calculated, and may be no true saddle."], "r²SCAN+rVV10": {"reaction_energy_with_the_by_product_in_the_gas_eV": 0.75}}], "notes_on_the_results": {"doubts": ["D3's coefficients for Ru switch near these structures, by a step of about 0.13 eV for each such atom, so HSE06-D3(BJ)'s values are less sure."]}}}, "inhibitor_on_the_clean_surfaces": {"TiN(100)": {"whole_molecule": {"held_by": "1 bond between its N and the face's Ti", "shortest_distances_Å": {"its N to the face's Ti": 2.37}, "bader_charge_of_the_bound_molecule_e": -0.05, "binding_energy_eV": {"r²SCAN+rVV10": -1.35, "rev-vdW-DF2": -1.16, "optB88-vdW": -1.31, "spread": "0.19 eV (14%)"}, "vibrations": "calculated", "desorption": {"log10_prefactor_per_second_at_250_C": 17.6, "log10_rate_constant_per_second": {"r²SCAN+rVV10": [2.8, 5.7, 7.6], "rev-vdW-DF2": [5.0, 7.5, 9.1], "optB88-vdW": [3.2, 6.0, 7.9], "spread": [2.2, 1.8]}}}, "fastest_reaction_by_r²SCAN+rVV10_at_250_C": {"equation": "aniline → NHPh* + H*, by N–H scission, with the H going to the face's N", "doubts": ["Some of these results are doubtful; see the notes after them."], "sort": "scission of its N–H bond at the face's N", "lengths_at_its_top_Å": {"N–H, parting": 1.37, "H–N, forming": 1.25}, "bader_charge_of_the_gas's_atoms_at_its_end_e": -0.31, "vibrations": "calculated and estimated", "log10_prefactor_per_second_at_250_C": 12.7, "notes_on_the_results": {"doubts": ["By r²SCAN+rVV10 at 250 °C its H could return within a second, so its rate holds only if that H is carried off."]}}, "other_reactions": [{"equation": "aniline → C₆H₆N* + H*, by C–H scission, on the face's metal atoms", "doubts": ["Some of these results are doubtful; see the notes after them."], "notes_on_the_results": {"doubts": ["Its reaction energy is that of a lower form of the product, to which no way was calculated."]}}, {"equation": "aniline → C₆H₆N* + H*, by C–H scission, with the H going to the face's N", "notes_on_the_results": {"doubts": ["At 250 °C its product mostly falls back."]}}]}, "Si₃N₄": {"whole_molecule": {"held_by": "1 hydrogen bond between its H and the face's N", "shortest_distances_Å": {"its H to the face's N": 2.11}, "bader_charge_of_the_bound_molecule_e": -0.02, "binding_energy_eV": {"r²SCAN+rVV10": -0.89, "rev-vdW-DF2": -0.82, "optB88-vdW": -0.97, "HSE06-D3(BJ)": -0.98, "ωB97M-V": -0.91, "spread": "0.16 eV (18%)"}, "vibrations": "calculated", "desorption": {"log10_prefactor_per_second_at_250_C": 17.1, "log10_rate_constant_per_second": {"r²SCAN+rVV10": [7.8, 9.6, 10.8], "rev-vdW-DF2": [8.7, 10.3, 11.4], "optB88-vdW": [6.8, 8.8, 10.1], "HSE06-D3(BJ)": [6.8, 8.8, 10.1], "ωB97M-V": [7.6, 9.4, 10.7], "spread": [1.9, 1.3]}}}, "fastest_reaction_by_r²SCAN+rVV10_at_250_C": {"equation": "aniline → NHPh* + H*, by N–H scission, opening one of the face's Si–N bonds", "sort": "scission of its N–H bond", "lengths_at_its_top_Å": {"N–H, parting": 1.36, "N–Si, parting": 1.89, "H–N, forming": 1.26, "N–Si, forming": 2.05}, "bader_charge_of_the_gas's_atoms_at_its_end_e": -0.46, "vibrations": "calculated", "log10_prefactor_per_second_at_250_C": 11.9}, "other_reactions": [{"equation": "NH₂* + aniline → NHPh* + NH₃", "r²SCAN+rVV10": {"reaction_energy_with_the_by_product_in_the_gas_eV": -0.27}}]}}, "inhibitor_layers": {"TiN(100)": {"form": "a layer of C₆H₆N from aniline, held by N–Ti bonds (aniline → C₆H₆N* + ½ H₂)", "doubts": ["Some of these results are doubtful; see the notes after them."], "molecules_in_the_cell": 8, "height_Å": 6.5, "bonds_to_the_face": {"N–Ti": {"for_each_molecule": 1.0, "mean_Å": 1.97}}, "share_of_the_face_hidden_from_above": 0.92, "widest_opening_from_above_Å": 0.9, "widest_opening_with_one_missing_Å": 2.0, "energy_of_adding_the_first_eV": {"r²SCAN+rVV10": -1.27, "rev-vdW-DF2": -0.99, "optB88-vdW": -1.19, "spread": "0.28 eV (22%)"}, "loss_by_H₂": {"equation": "C₆H₆N* + H₂ → aniline + H*", "note": "In r²SCAN+rVV10 its top is crossed far faster than this, and the rate is set by the escape of what leaves.", "reaction_energy_with_the_by_product_adsorbed_eV": {"r²SCAN+rVV10": -0.02, "rev-vdW-DF2": 0.06, "optB88-vdW": 0.09, "spread": "0.11 eV"}, "reaction_energy_with_the_by_product_in_the_gas_eV": {"r²SCAN+rVV10": 1.66, "rev-vdW-DF2": 1.6, "optB88-vdW": 1.86, "spread": "0.26 eV (16%)"}, "vibrations": "calculated", "log10_rate_per_molecule_per_second": {"r²SCAN+rVV10": [-11.3, -7.4, -4.8], "rev-vdW-DF2": [-10.7, -6.9], "optB88-vdW": [-13.8, -9.4, -6.5]}}, "notes_on_the_results": {"doubts": ["The program warned of the cell with 4 molecules (density in vacuum).", "The program warned of the cell with 5 molecules (density in vacuum).", "The program warned of the cell with 6 molecules (density in vacuum).", "The program warned of the cell with 7 molecules (density in vacuum).", "The program warned of the cell with 8 molecules (density in vacuum).", "The program warned of the cell with 9 molecules (density in vacuum).", "The program warned of the layer with a hole (density in vacuum)."]}}, "Si₃N₄": {"no_layer": "No layer was built, since by r²SCAN+rVV10 the whole molecule leaves within a second even at 100 °C, and no reaction that was found would leave a lasting product within an hour at 1 kPa and up to 400 °C."}}, "precursor_on_a_full_layer": {"TiN(100)": {"cell": "1.78 nm², with 264 atoms in the slab and its layer, 2×2 k-points and a cutoff of 540 eV", "not_searched": ["The clean face's reaction RuCpEt(CO)₂ → C₉H₉O₂Ru* + H*, by C–H scission, with the H going to the face's N wasn't searched here.", "The clean face's reaction RuCpEt(CO)₂ → RuC₉H₁₀O₂*, with new covalent bonds wasn't searched here."], "whole_molecule": {"held_by": "no bond or hydrogen bond, going by distances", "shortest_distances_Å": {"its C to an inhibitor's H": 2.65}, "bader_charge_of_the_bound_molecule_e": -0.01, "binding_energy_eV": {"r²SCAN+rVV10": -0.5, "rev-vdW-DF2": -0.41, "optB88-vdW": -0.61, "spread": "0.20 eV (40%)"}, "vibrations": "estimated", "desorption": {"log10_rate_constant_per_second": {"r²SCAN+rVV10": ["at once", "at once", "at once"], "rev-vdW-DF2": ["at once", "at once", "at once"], "optB88-vdW": [12.1, "at once", "at once"]}}}}}, "precursor_on_a_layer_with_one_molecule_missing": {"TiN(100)": {"cell": "1.78 nm², with 251 atoms in the slab and its layer, 2×2 k-points and a cutoff of 540 eV", "not_searched": ["The clean face's reaction RuCpEt(CO)₂ → C₉H₉O₂Ru* + H*, by C–H scission, with the H going to the face's N wasn't searched here.", "The clean face's reaction RuCpEt(CO)₂ → RuC₉H₁₀O₂*, with new covalent bonds wasn't searched here."], "whole_molecule": {"held_by": "bonding of its O to the face's Ti and hydrogen bonding of its O to an inhibitor's H", "shortest_distances_Å": {"its O to an inhibitor's H": 2.14, "its O to the face's Ti": 2.25}, "height_of_its_Ru_above_the_undisturbed_layer's_highest_heavy_atom_Å": -1.2, "bader_charge_of_the_bound_molecule_e": -0.09, "binding_energy_eV": {"r²SCAN+rVV10": -0.88, "rev-vdW-DF2": -0.57, "optB88-vdW": -1.0, "spread": "0.43 eV (49%)"}, "vibrations": "estimated", "desorption": {"log10_prefactor_per_second_at_250_C": 20.0, "log10_rate_constant_per_second": {"r²SCAN+rVV10": [10.5, 12.3, "at once"], "rev-vdW-DF2": ["at once", "at once", "at once"], "optB88-vdW": [9.0, 11.1, 12.5]}}}, "fastest_reaction_by_r²SCAN+rVV10_at_250_C": {"equation": "RuCpEt(CO)₂ → Ru(C₅H₅)(CO)₂* + Et*", "doubts": ["Some of these results are doubtful; see the notes after them."], "sort": "scission of its Ru–Et bond", "lengths_at_its_top_Å": {"Ru–C, parting": 2.96}, "reaction_energy_eV": {"r²SCAN+rVV10": 0.02, "rev-vdW-DF2": 0.49, "optB88-vdW": -0.01, "spread": "0.50 eV"}, "vibrations": "estimated", "log10_prefactor_per_second_at_250_C": 12.9, "notes_on_the_results": {"doubts": ["By r²SCAN+rVV10 at 250 °C its product mostly falls back, so its rate rests on the assumed further step, and would be higher if that is quicker, as when its parts move apart on the metal or one of them desorbs."]}}}}, "comparison": {"about": "These are calculated steps on ideal slabs, and no forecast of whether or where a film grows, even where the methods agree. A rule that we built on such steps called 22 of 50 published cases of selective deposition rightly (44%), where always saying “no selectivity” gets 25. What follows comes from the same states as the rates above. The precursor's uptake is how often an empty site gains it for at least a second. Where the bound molecule stays that long, every collision is assumed to count, less any that a calculated saddle before that state turns back. Otherwise it's the collisions times the chance of its likeliest reaction that leaves its central atom there. It has a range where a product can fall back or carry that atom off, or where the whole molecule, if it ignored its neighbours, would fill most sites but leaves within a second, as the further step that uses that state up takes a second or no time. Where r²SCAN+rVV10 has a by-product leave within that second, its calculated exit is the further step, and gives no range. By our own criterion the inhibitor stays where a lone molecule takes the layer's form within 100 s at 100 Pa, and then can't return to the gas within a second. A form that loses an H to a metal, or an acidic one to a bare metallic nitride's N or a metal's adsorbed O (whose hop to the metal is assumed), stays instead unless it's over 0.2 eV uphill in free energy, with that H adsorbed or gone as H₂ at 0.1 Pa, and always where we lack the H's energy. The layer is then taken to be complete, unless heat removes one of its molecules, or takes one over the top of a scission on a metal (other than a β hydrogen's), within a second, which may only thin it, and the precursor then has no rate. Nor has it where a form that wouldn't last crosses such a top, or loses one of two fragments other than H, sooner than it returns to the gas. Otherwise, where no form stays the surface is taken to be clean, though a few molecules may still break there, and where only another form does, whose layer wasn't calculated, the precursor has no rate. A layer is full by our own cut-off on what a further molecule gains, and a missing molecule's site is as it was before the inhibitor came. Further bonds, cross-links and reactions of a molecule's leftover ligands are left out, and only a few sorts of loss were searched. A form that has given off a by-product is assumed not to return, though on a hydroxylated oxide it might, by taking a neighbouring OH's proton.", "the_inhibitor's_fate": {"TiN(100)": {"note": "These leave out its decomposition, which has no calculated rate.", "r²SCAN+rVV10": ["stays unless it decomposes", "stays unless it decomposes", "stays unless it decomposes"], "rev-vdW-DF2": ["stays unless it decomposes", "stays unless it decomposes", "stays unless it decomposes"], "optB88-vdW": ["stays unless it decomposes", "stays unless it decomposes", "stays unless it decomposes"]}, "Si₃N₄": {"r²SCAN+rVV10": ["reacts too slowly to stay", "reacts too slowly to stay", "reacts too slowly to stay"], "rev-vdW-DF2": ["reacts too slowly to stay", "reacts too slowly to stay", "reacts too slowly to stay"], "optB88-vdW": ["reacts too slowly to stay", "reacts too slowly to stay", "reacts too slowly to stay"], "HSE06-D3(BJ)": ["reacts too slowly to stay", "reacts too slowly to stay", "reacts too slowly to stay"], "ωB97M-V": ["reacts too slowly to stay", "reacts too slowly to stay", "reacts too slowly to stay"]}}, "log10_of_the_precursor's_uptake_on_TiN(100)_over_that_on_Si₃N₄": {"without the inhibitor": {"r²SCAN+rVV10": [11.9, "10.4 to 11.8", "8.4 to 12.1"], "rev-vdW-DF2": ["8.5 to 10.5", "7.1 to 10.6", "6.0 to 8.1"], "optB88-vdW": ["9.4 to 10.5", "7.9 to 9.7", "6.9 to 8.2"], "spread": [3.4, 3.3, 4.0]}}, "at_250_C": {"the inhibitor": "By r²SCAN+rVV10, on TiN(100) the inhibitor stays unless it decomposes, and on Si₃N₄ it reacts too slowly to stay. On TiN(100) the layer's form lasts only if the H that it loses is carried off. On TiN(100) no rate is given for the layer's loss by heat.", "without the inhibitor": "By r²SCAN+rVV10, on TiN(100) the precursor is taken up by reacting (RuCpEt(CO)₂ → Ru(C₅H₅)(CO)₂* + Et*), at about 10^3 s⁻¹, or at about 10^4 s⁻¹ if the whole molecule, which fills most sites but leaves within a second, is used up at once. On TiN(100) that uptake is an empty site's, but most sites hold the whole molecule, and so react at about 10^1 s⁻¹. On Si₃N₄ the precursor is taken up by reacting (RuCpEt(CO)₂ → RuC₉H₁₀O₂*, with new covalent bonds), at about 10^-8 s⁻¹. Its calculated uptake is at least tenfold faster on TiN(100) by all 3 methods."}}, "run_times": {"about": "Measured hours of all the calculations that this pair draws on, most of which other records share. A card is a GPU.", "programs": ["dft", "dft", "PET-MAD-S 1.6.0", "simple-dftd3 1.7"], "r²SCAN+rVV10": {"core_hours": 2429.78, "card_hours": 1.16}, "rev-vdW-DF2": {"core_hours": 246.76}, "optB88-vdW": {"core_hours": 215.36}, "HSE06-D3(BJ)": {"core_hours": 7.26, "card_hours": 0.12}, "ωB97M-V": {"core_hours": 24.31, "card_hours": 0.23}, "searches, and other runs": {"core_hours": 878.48, "card_hours": 0.33}}}